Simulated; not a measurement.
{"formula": "InVO4", "space_group": "Cmcm", "property": "relaxed structure and ground state", "method": {"name": "PBEsol", "program": "dft", "in_general": "The crystal is relaxed with density functional theory in a plane-wave PAW code, using PBEsol, a GGA functional, with spin. DFT starts from a learned potential's guess (PET-MAD or PET-OMat) where that lies near the starting structure, and from the starting structure too where the guess goes far. A few collinear magnetic orders are tried wherever a moment survives, and the relaxation keeps the starting symmetry unless such an order lowers it. All this is at 0 K, for perfectly ordered crystals, without zero-point energy, spin–orbit coupling, a Hubbard U or long-range dispersion forces."}, "structure": {"cell": {"a": 5.736, "b": 8.55, "c": 6.642}, "sites": [["In", "4a", 0, 0, 0], ["V", "4c", 0, 0.359, 0.25], ["O", "8f", 0, 0.2472, 0.0459], ["O", "8g", 0.2431, 0.9745, 0.25]], "relaxed_in": "PBEsol", "starting_structure": "a measured one from the Crystallography Open Database", "before_relaxation": {"space_group": "Cmcm", "cell": {"a": 5.765, "b": 8.542, "c": 6.592}, "sites": [["In", "4a", 0, 0, 0], ["V", "4c", 0, 0.3626, 0.25], ["O", "8f", 0, 0.2503, 0.0434], ["O", "8g", 0.2407, 0.9787, 0.25]]}}, "values": {"volume_Å3_per_atom": 13.57, "density_g_per_cm3": 4.68, "formation_energy_eV_per_atom": -2.093, "band_gap_eV": 3.13, "least_direct_gap_eV": 3.13, "magnetic_order": "none"}, "measured": ["Measured at an unlisted temperature: a = 5.765 Å, b = 8.542 Å and c = 6.592 Å (Touboul and Tolédano, Acta Crystallographica B 36, 240, 1980; COD 2106117). The relaxed volume is 0.3% larger. In the measured cell, the relaxed fractional coordinates put every atom within 0.04 Å of its measured place."], "notes_on_the_results": {"notes": ["Relaxed InVO₄: space group Cmcm, 12 atoms in the primitive cell, 13.57 Å³ per atom, 4.68 g/cm³", "Neighbours: In has 6 O (2 at 2.14 and 4 at 2.18 Å) [InO₆ octahedron, angles 80 to 100°]. V has 4 O (2 at 1.66 and 2 at 1.77 Å) [VO₄ tetrahedron]. O1 has 1 V at 1.66 Å and 1 In at 2.14 Å (V–O–In 133°). O2 has 1 V at 1.77 Å and 2 In at 2.18 Å. The shortest In–In distance is 3.32 Å and In–V 3.49 Å.", "Formation energy: −2.093 eV per atom, from tetragonal In (space group I4/mmm), bcc V (space group Im-3m) and O₂ molecules.", "Magnetism: no moments survive from a start with parallel spins.", "Band gap (PBEsol): 3.13 eV, direct, at the zone-boundary point k = (0, 1, 0). Here k is in the reciprocal axes of the conventional cell."]}, "run_times": {"this_calculation": ["PBEsol single point, 2 runs (12 atoms): 7 s (240 k-points) and 24 s (60 k-points, spin-polarised) on 4 vCPUs (Intel Xeon).", "PBEsol relaxation (12 atoms, 60 k-points, 6 steps): 41 s on 4 vCPUs (Intel Xeon).", "PBEsol single point with band energies, 2 runs (12 atoms, 60 k-points): 7 s (bands at 10 k-points) and 11 s (bands at 79 k-points) on 4 vCPUs.", "Together these used 6.0 vCPU-minutes."]}}